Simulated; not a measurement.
{"formula": "Sc4Ru2Sn5", "space_group": "P2/m", "property": "optical response and colour of a metal", "method": {"name": "r²SCAN", "program": "dft", "known_error": "In our tests on 21 metals, its reflectance near 633 nm missed the measured one by 4 percentage points in the median, but by 19 to 28 in copper, TiN and AuAl₂, and in an earlier test by 38 in VN."}, "notes": ["The spectrum is that of independent particles, without local fields or spin–orbit coupling. The free electrons' damping isn't calculated, but taken as 0.1 eV. The transitions between bands are smeared by 0.1 eV, and their lifetimes, which would smooth peaks and dips, are left out.", "A reflectance is a flat surface's at normal incidence, and the colour is that of its mirror reflection in daylight. They and ε are means over polarisations. The film is free-standing and has that mean ε, and the sunlight is AM1.5G. The sphere is far smaller than the wavelength, and a value for a range is a mean over photon energy. The dip is the lowest clear local minimum from 390 to 750 nm, and its place is only rough.", "The lowest plasmon is taken as the first energy at which ε₁ rises through zero with an ε₂ under 2, or under 5 if that zero is sharp. The strongest peak of energy loss can lie far higher. Over 8 eV ε₁ often grazes zero, so the plasmon can be many eV wide, and another zero could have counted. Its energy hasn't been tested against measurement."], "structure": {"cell": {"a": 7.601, "b": 3.297, "c": 9.369, "beta": 92.45}, "sites": [["Sc", "2m", 0.2978, 0, 0.5684], ["Sc", "2m", 0.2992, 0, 0.1505], ["Ru", "2n", 0.4138, 0.5, 0.3569], ["Sn", "1b", 0, 0.5, 0], ["Sn", "2n", 0.047, 0.5, 0.3385], ["Sn", "2n", 0.3615, 0.5, 0.8624]], "relaxed_in": "r²SCAN", "starting_structure": "a calculated one from the Alexandria database"}, "values": {"unscreened_plasma_energy_of_free_electrons_eV": 4.16, "least_unscreened_plasma_energy_over_polarisations_eV": 2.61, "polarisation_of_plasmon_and_onset": "in the direction in which the crystal conducts best", "lowest_plasmon_eV": 14.48, "interband_onset_eV": null, "reflectance_percent": {"450 nm": 54, "550 nm": 55, "633 nm": 58, "650 nm": 58}, "permittivity_at_633_nm": {"ε1": -1.2, "ε2": 22}, "dip_in_reflectance": {"wavelength_nm": 460, "reflectance_percent": 54}, "interband_ε2": {"0.5 eV": 87, "0.75 eV": 59, "1 eV": 38, "1.25 eV": 30, "1.5 eV": 27, "2 eV": 21, "3 eV": 19, "5 eV": 8.2}, "plasmonic_quality_−ε1/ε2_at_633_nm": 0.05, "colour_CIELAB": {"L*": 79, "a*": 1, "b*": 1, "C*": 2}, "sunlight_absorbed_by_an_opaque_piece_percent": 38, "daylight_through_a_10_nm_film_percent": 21, "width_of_hyperbolic_range_eV": 0.0, "absorption_of_a_small_sphere_in_water_um2_per_um3": {"400 to 700 nm": 13, "700 to 1350 nm": 4.5}, "mean_interband_ε2_from_800_to_2500_nm": 45}, "ground_state": {"method": "r²SCAN", "program": "dft", "energy_above_hull_meV_per_atom": 85, "magnetic_order": "none"}, "notes_on_the_results": {"notes": ["The free electrons' plasma energy is 4.16 eV (5.6 along b, 3.6 at 9° from c and 2.6 nearly perpendicular to the bc plane). The plasmon is given for light polarised in the direction in which the crystal conducts best. With the transitions between bands, the lowest plasmon lies at 14.48 eV, where that polarisation's ε₁ rises through zero and ε₂, with the free electrons' part, is 0.59.", "For light polarised in the direction in which the crystal conducts best, the ε₂ of the transitions between bands is already over 1 at 0.3 eV, the lowest energy that is looked at, so no onset is given. A clear window, in which it stays under 1 just above the plasmon, is looked for only where the plasmon lies under 5 eV.", "At 633 nm, by axis, ε is −7.3 + 16i along b, −2.9 + 23i nearly perpendicular to the ab plane and 6.7 + 25i at 6° from a. Depending on the polarisation, the reflectance runs from 54 to 61%, a contrast of 7 points.", "The absorption of a small sphere of it in water has no strong, clear peak between 0.5 and 5 eV, but rises to 60 μm² per μm³ by 5 eV. The sphere's plasmon needs ε₁ near −3.5 and a small ε₂.", "From 0.92 eV to 3.02 eV, ε₁ is negative for one polarisation and positive for another, and that is the widest of several such stretches. But to count as hyperbolic it has to be larger in size than ε₂ in both, and no such range is 0.05 eV wide. Within that stretch it comes nearest at 1.88 eV, where ε is −9.3 + 17i along b and 6.8 + 24i at 7° from a."]}, "run_times": {"this_property": ["r²SCAN single point with independent-particle optics (11 atoms, 264 k-points, 132-point k-mesh for the optics, 172 bands, k·p interpolation between the k-points): 65 s on 16 vCPUs (AMD EPYC)."]}}